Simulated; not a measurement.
{"material": "amorphous Hf₈₅Ti₁₅ oxide", "nominal_atomic_percent": {"Hf": 28.33, "O": 66.67, "Ti": 5.0}, "how_its_cells_were_made": "The learned potential PET-MAD-S 1.6 cooled 6 melts of about 99 atoms (starting temperature 4100 to 4300 K) at 90 to 96 K/ps, with its pressure corrected to DFT's, to 45% of their starting temperature, and then to 300 K in a few ps. VASP, in r²SCAN+rVV10 without spin, then relaxed each glass's atoms and volume at 0 K. Springs kept the hot anions from pairing. So fast a quench leaves more disorder than a real glass has, and the composition may really crystallise or unmix.", "cell": "Number 3 of 6. One cell's values scatter about the glass's.", "atoms_in_the_cell": {"Hf": 28, "O": 66, "Ti": 5}, "structure": {"method": "A learned potential's quench, last relaxed in r²SCAN+rVV10 by our DFT code.", "cubic_cell_side_angstrom": 10.515, "positions_angstrom": {"Hf": [[6.65, 9.14, 3.97], [0.72, 7.5, 10.29], [4.19, 1.79, 9.86], [4.34, 7.24, 1.51], [6.34, 9.83, 10.05], [7.96, 6.98, 1.89], [9.93, 4.52, 0.24], [1.32, 5.55, 6.34], [4.52, 4.15, 2.55], [2.28, 9.61, 3.89], [6.54, 1.65, 6.96], [7.48, 2.28, 3.32], [4.6, 1.07, 2.54], [6.7, 4.44, 0.08], [1.33, 2.51, 7.86], [9.6, 8.02, 4.56], [3.79, 7.33, 8.87], [1.36, 5.25, 2.9], [8.94, 3.62, 7.54], [6.64, 5.43, 5.53], [3.03, 2.35, 5.06], [8.34, 6.96, 8.83], [4.42, 4.3, 7.78], [9.69, 9.86, 1.71], [1.6, 1.98, 1.88], [9.93, 1.29, 4.84], [3.89, 10.4, 6.75], [0.59, 9.09, 7.21]], "O": [[10.09, 6.38, 3.37], [4.69, 8.6, 7.56], [3.58, 8.18, 3.24], [4.55, 2.01, 6.69], [3.02, 3.2, 8.81], [2.79, 7.21, 0.13], [2.64, 6.08, 7.78], [5.0, 5.74, 9.03], [5.52, 7.93, 5.17], [0.45, 9.02, 3.27], [5.48, 5.51, 1.28], [0.44, 4.55, 4.72], [2.81, 0.2, 2.22], [4.69, 5.68, 6.24], [6.18, 3.04, 1.81], [8.14, 1.85, 8.31], [8.16, 10.46, 0.26], [2.54, 3.5, 3.39], [3.68, 2.6, 1.35], [5.95, 10.31, 6.14], [4.83, 2.64, 3.95], [10.38, 1.15, 0.98], [7.87, 6.53, 4.15], [3.17, 5.66, 2.15], [2.32, 6.27, 4.64], [1.94, 8.61, 8.73], [2.15, 1.18, 6.51], [7.19, 6.75, 7.11], [7.28, 6.73, 10.47], [8.43, 5.04, 1.52], [3.32, 0.26, 8.72], [5.77, 0.66, 8.71], [8.94, 0.66, 3.17], [3.81, 0.37, 4.56], [2.6, 3.81, 6.37], [2.13, 1.48, 10.44], [7.29, 8.83, 8.52], [5.0, 8.35, 10.36], [5.14, 0.49, 0.69], [7.91, 8.81, 5.54], [6.16, 8.03, 2.29], [10.13, 6.04, 9.4], [8.41, 8.75, 2.99], [2.44, 9.1, 5.93], [5.14, 5.67, 3.86], [0.66, 5.99, 1.1], [9.89, 8.34, 8.6], [10.21, 9.93, 5.61], [5.52, 3.26, 9.44], [0.51, 0.41, 8.47], [8.13, 4.74, 9.08], [0.17, 7.31, 6.18], [0.65, 3.68, 1.64], [6.48, 3.79, 6.91], [10.32, 2.89, 9.39], [8.72, 4.92, 6.01], [10.19, 2.26, 6.57], [6.36, 0.43, 3.21], [7.8, 1.71, 5.37], [0.34, 4.37, 7.59], [1.28, 1.29, 3.93], [0.94, 9.39, 0.56], [7.22, 4.1, 4.12], [9.36, 3.03, 3.57], [9.39, 7.97, 0.83], [8.28, 2.87, 0.4]], "Ti": [[6.5, 8.54, 6.87], [4.07, 6.76, 4.79], [9.14, 4.81, 4.18], [9.06, 1.57, 10.05], [1.71, 10.38, 9.7]]}}, "density": {"method": "The volume that VASP's r²SCAN+rVV10 gave after the learned potential's quench.", "known_error": "It was 4% from the measured density (root mean square) in 45 oxide glasses and dense films.", "g_per_cm3": 8.99}, "thermal_conductivity": {"method": "Calculated by the harmonic theory of Allen and Feldman, in r²SCAN+rVV10 without spin, by our plane-wave PAW DFT code. That relaxed the cell's atoms again at its volume, to 0.003 eV/Å, and found its force constants by perturbation theory, at 500 eV and Γ. They were interpolated to 4×4×4 wavevectors, with the long-ranged forces of the Born charges. A mode's diffusivity sums its couplings to the others by the heat flux, and we gave that sum's delta function a Gaussian's standard deviation of 1.2 meV, which is four spacings of the lower half of the modes. The modes have Bose–Einstein statistics, and the structure is frozen at every temperature. Anharmonicity, the long free paths of sound waves, any electrons' heat and a film's interfaces are left out.", "known_error": "It usually reads low, and it failed its check on films. For about 55 bulk oxide glasses at room temperature, it gave a median 0.8 of the measured value, and 0.65 to 1.1 for eight in ten. About a quarter of those were measured as diffusivities, which we multiplied by our own heat capacities. For 19 oxide and nitride films the median was 0.8 too, but that range was 0.5 to 1.6, and it predicted the changes between one laboratory's films no better than assuming none. In–Zn and In–Ga–Zn oxides read 0.45 to 0.75, and no oxide of Hf or Zr could be checked. Other temperatures are nearly unchecked, and the cold values can be much lower still, as Si₃N₄'s was at 100 K.", "at_300_k_w_per_m_k": 0.91, "along_x_y_and_z_at_300_k_w_per_m_k": [0.949, 0.876, 0.905], "by_temperature_w_per_m_k": {"100 K": 0.429, "150 K": 0.604, "200 K": 0.739, "250 K": 0.838, "300 K": 0.91, "400 K": 1.0, "500 K": 1.05, "600 K": 1.08}}, "dielectric_response": {"method": "Perturbation theory in r²SCAN+rVV10 by our DFT code, on a shifted 2×2×2 mesh, with the ions' part from the harmonic modes at Γ. One soft mode can dominate that part in a cell.", "known_error": "These weren't themselves checked against measurements. In 356 oxide cells both constants were a median 2% above those of a method in VASP, whose static constant erred by about 25% against measured oxides. That one was 1.6 to 1.8 times too high for five of nine films with much La or Zr, and only 0.4 to 0.6 of the four highest measured constants, those of Nb₂O₅, SrTa₂O₆, LaLuO₃ and a bismuth borate.", "electronic_dielectric_constant": 4.7, "static_dielectric_constant": 23.4, "mean_born_charges_e": {"Hf": 5.14, "O": -2.55, "Ti": 4.81}}, "run_times": ["r²SCAN+rVV10 relaxation, perturbation theory with a field and Allen–Feldman sums in our DFT code (99 atoms): 769 s on 16 vCPUs (AMD EPYC)."]}